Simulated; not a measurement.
{"formula": "Ca2GeO4", "space_group": "I4/mmm", "property": "point defect", "of": {"defect": "Ge on Ca's site"}, "method": {"name": "r²SCAN supercell at one k-point, searched from several starting structures in PBEsol, corrected for its size, and set against HSE06's band edges", "program": "VASP 6.6.1, with our DFT code for the band edges and the permittivity, and pydefect 0.10.1 for the correction"}, "notes": ["Charges from +2 to 0 were calculated, in a supercell of 63 atoms whose images lie 9.8 Å apart. There, at one mean-value k-point, away from Γ, VASP relaxed eleven defect structures with PBEsol, and then, with r²SCAN, the best at each charge that the defect held. A relaxation stops, often at its first step in the second functional, once it is predicted to gain under 4 meV more in the first or 8 meV in the second, and that gain is counted. One that runs out of steps may have up to 50 meV left. The size correction (after Kumagai and Oba) uses a static permittivity of 12 to 25 by axis.", "The remaining notes are on the crystal's structure and ground state.", "A real form can lie above another if it is made at high pressure or temperature. DFT can also misrank two forms, as r²SCAN puts rutile above anatase, and hcp Co above bcc.", "The gap in r²SCAN is typically 20 to 30% too narrow, by our tests."], "caution": "Some of these results are doubtful; see the notes after them.", "values": {"host_band_gap_eV": 5.08, "stable_charges": null, "transition_levels": [{"charges": "+2/0", "above_valence_band_eV": null, "below_conduction_band_eV": null}], "formation_energy_with_fermi_level_at_valence_band_top_eV": {"+2": null, "+1": 0.63, "0": 2.33}, "formation_energy_with_fermi_level_in_mid_gap_eV": 2.33, "growth_for_these_energies": {"favours_the_defect": "most", "chemical_potentials_from_elements_at_0_K_eV": {"Ge": 0.0, "Ca": -3.18}, "in_equilibrium_with": ["the phases into which the crystal would decompose, in its place", "elemental Ge", "solid CaO from the Materials Project", "solid Ca₅Ge₃O₁₁ from the Materials Project"]}, "opposite_growth": {"chemical_potentials_from_elements_at_0_K_eV": {"Ge": -4.31, "Ca": -5.34}, "in_equilibrium_with": ["the phases into which the crystal would decompose, in its place", "O₂ gas at 1000 K and 1 bar", "solid CaO from the Materials Project", "solid Ca₅Ge₃O₁₁ from the Materials Project"], "adds_to_formation_energy_eV": 2.16}}, "structure": {"cell": {"a": 3.73, "c": 11.706}, "sites": [["Ca", "4e", 0, 0, 0.3543], ["Ge", "2a", 0, 0, 0], ["O", "4c", 0, 0.5, 0], ["O", "4e", 0, 0, 0.1614]], "relaxed_in": "r²SCAN", "starting_structure": "a calculated one from the Materials Project"}, "ground_state": {"method": "r²SCAN", "program": "our DFT code", "energy_above_hull_meV_per_atom": 99, "magnetic_order": "none"}, "notes_on_the_results": {"notes": ["Aligned by the mean electrostatic potential, HSE06's valence-band top lies 0.77 eV below r²SCAN's, and its conduction-band bottom 0.31 eV above r²SCAN's, whose gap is 4.01 eV with the supercell's settings. Unless it is said below, a deep level stays put while those edges move, so its depth changes by that edge's shift.", "At a charge of +2, it has 5 O at 1.81 to 1.95 Å, where Ca had 9 O at 2.26 to 2.64 Å (of which 4 O are now 3.12 Å away), and lies 0.3 Å off the site, and 4 O atoms have moved 0.7 Å towards the defect's site. At a charge of 0, it has 3 O at 1.92 to 2.10 Å, where Ca had 9 O at 2.26 to 2.64 Å (of which 6 O are now 2.79 to 3.13 Å away), and lies 0.4 Å off the site.", "These energies put the crystal 66 meV per atom above its competing phases of other formulas, so it is taken as level with them, which narrows the chemical potentials' range or fixes them.", "No run was made at a negative charge, since the search stops where PBEsol shows no level of the defect's own for more electrons, so such a state isn't ruled out.", "A separate search, for the crystal's doping limits, found this defect lower, with a formation energy at the valence-band top of −2.59 eV at a charge of +2. So which charges are stable isn't settled, nor is any level or energy that this undercuts.", "These numbers aren't settled, and are only for information. The charges that came out stable are +2 and 0. With the Fermi level at the valence-band top, the formation energy came out at −2.10 eV at a charge of +2. Counted from the valence-band top, the runs put the level (+2/0) at 2.22 eV.", "O₂ is taken as no richer than at 1000 K and 1 bar, and all else is at 0 K. No growth is in equilibrium with so unstable a crystal. Its own atoms' chemical potentials are on average 0.07 eV higher than those that are used, and one element's may be many times that, which would shift the formation energies, but not the levels.", "Only the nearest neighbours are listed, so longer bonds may be left out. HSE06 often makes so wide a gap too narrow, by a few tenths of an eV or, in the widest, by over 2 eV, so levels may lie further from one edge or both than is given, and one just inside the true gap may be missed. The edges' error also passes into the formation energies of charged states, and of those with a shallow or localised carrier.", "The remaining notes are on the crystal's structure and ground state.", "The crystal lies 99 meV per atom above another structure of this formula, a measured one (COD 2104154) in space group Pnma."], "on_the_method": {"known_error": "This sort of defect wasn't checked systematically, but donors' levels deeper than 0.1 eV were 0.4 eV from measured ones on average, and anion vacancies' 0.6 eV; formation energies were 0.5 eV off for Schottky and Frenkel pairs, nearly all in halides, and a like calculation of neutral oxygen vacancies was 0.8 eV off."}}, "run_times": {"this_property": ["Our DFT code, r²SCAN single point (7 atoms, 100 k-points): 5 s on 4 vCPUs (AMD EPYC).", "Our DFT code, HSE06 single point with band energies (7 atoms, 75 k-points, bands at 3 k-points): 16 s on 16 vCPUs (AMD EPYC).", "Our DFT code, r²SCAN single point with band energies (7 atoms, 243 k-points, bands at 4 k-points): 4 s on 4 vCPUs (AMD EPYC).", "Our DFT code, r²SCAN DFPT Γ-point phonons, permittivity and Born charges with their ground state (7 atoms, 100 k-points, further k-points of its own for the field's response): 20 s on 4 vCPUs (AMD EPYC).", "pydefect, finite-size charge corrections, 8 runs: 3 s each on 4 vCPUs (AMD EPYC), summing to 24 s.", "Its runs, timed or not, include those on the perfect crystal, and any on an element, but not those behind its hull of competing phases."]}}